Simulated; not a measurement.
{"material": "amorphous SiO₂/largely crystalline HfO₂ with an oxide layer of 75% Sc and 25% Nb", "family": "dipole layers between amorphous silica and largely crystalline hafnia", "design": {"dopant": "Sc", "codopant": "Nb", "share": 25}, "added_cations_1e14_per_cm2": {"Nb": 1.81, "Sc": 5.44}, "method": "Learned potentials made this structure. NEP89 quenched the two films, and PET-MAD relaxed them, and then, with every mass set to 25 u, melted the middle of the stack at 5000 K, held it at 3200 K for 4.5 ps, cooled it to 1400 K in 9 ps and then to 100 K, and relaxed it. r²SCAN at 500 eV (PAW, Γ point, dipole correction) then relaxed it for up to 12 steps, towards 0.12 eV/Å. Atoms tagged 0 stayed where the potentials put them, and those tagged 2 moved as one body. The undoped stacks' and crystalline oxides' values were calculated beforehand in the DFT code, with the same PAW files. A threshold shift is the vacuum step of a blank, which is the same stack with a layer of HfO₂, less this stack's.", "check_against_measurements": "This method missed its check: for six elements, differences between mean shifts were 0.32 V off, where 0.25 was allowed and predicting no change gives 0.44. That supports a large change's direction, and not its size. The other quantities are unchecked. No measured shift was compared for Nb. Measured with Sc alone, in other stacks: −0.05 V for a whole film of its oxide, with fixed charge taken out (Adachi et al., ECS Transactions 11(4), 157, 2007).", "limits": "There is no silicon channel, gate metal or fixed charge, and the layer was put at the interface by hand. The potentials have no explicit long-range electrostatics. PET-MAD's energies favour large dipoles more than r²SCAN's do, so it probably exaggerates differences between layers. The slab's free faces can set its gap. The melt's height is fixed by an assumed volume for each oxide, which the added thickness mostly repeats.", "note": "This is one small glass. Its step scatters from glass to glass by 0.6 to 1.2 V, depending on the layer, so only the mean of many is a prediction. A state's shares are as the DFT code divides it among the atoms, and another division would give other shares.", "zero_of_the_shifts": "The blank only adds HfO₂ to HfO₂, which should shift nothing, yet its vacuum step lies 0.26 ± 0.05 V from that of the stack with no layer, for an unknown cause. So the zero of these shifts is unsure by about that much, and those from the blank were mostly more negative than the measured ones. This layer's mean shift is negative from the blank and positive from the stack with no layer, so the calculation doesn't show which way it moves a threshold.", "threshold_shift_of_all_cells_V": {"mean": -0.209, "standard_error": 0.058, "cells": 128, "mean_from_the_stack_with_no_layer": 0.055}, "r2SCAN": {"vacuum_step_hafnia_less_silica_eV": -1.385, "slab_gap_eV": 2.903, "highest_filled_state_shares": {"O": 0.94, "Si": 0.0, "Hf": 0.06, "Nb": 0.0, "Sc": 0.0}, "lowest_empty_state_shares": {"O": 0.31, "Si": 0.0, "Hf": 0.06, "Nb": 0.61, "Sc": 0.02}, "threshold_shift_V": -0.476, "largest_force_left_eV_per_angstrom": 0.079, "dopants": {"Nb": {"effective_coordination_number": 4.74, "oxygen_bond_angstrom": 1.938, "share_of_its_oxygens_on_Si": 0.27, "share_of_its_oxygens_on_Hf": 0.64}, "Sc": {"effective_coordination_number": 4.48, "oxygen_bond_angstrom": 2.063, "share_of_its_oxygens_on_Si": 0.54, "share_of_its_oxygens_on_Hf": 0.46}}, "Si_O_Si_bridges": 42, "oxygens_on_one_Si": 12, "O_O_bonds": 0}, "structure_from_the_learned_potentials": {"cell_angstrom": [10.5, 10.5, 29.0], "elements": "O O O O Si O Si O O O O O Si O O Si Si Si O Si Si O O O Si O Si O O Si O O O Si O O O O O Si Si O O Si O O O O O Si Si O O O O O O Si Si O Si O O O Si Si O O Si O O Si O Hf Hf O O O O O O O O O O O O Hf O O Hf Hf O O O Hf Hf O O Hf O Hf Hf O Hf Hf Hf Hf O O Hf O Hf O O O O O O O O O O Hf O O O O Hf Hf Hf Hf O O O O Hf O Hf O O Hf O O O O Nb Sc Nb Sc O O O Sc O O O O O O O O O Sc Sc Sc", "tags": "0100111100100001010001101111000100100000111011001000101111110001101011012121122222111221122212221112111211211122221211112111212221121222222121111111111111111111111111", "positions_angstrom": [[7.958, 3.794, 7.709], [6.019, 6.81, 12.085], [5.118, 6.359, 5.409], [9.864, 5.05, 6.158], [2.907, 9.637, 9.69], [0.906, 2.879, 9.91], [3.145, 4.189, 11.043], [3.486, 7.074, 13.123], [9.252, 0.925, 7.861], [0.346, 1.408, 5.728], [4.627, 4.534, 11.524], [6.62, 9.999, 7.723], [1.799, 3.466, 8.672], [5.679, 4.941, 7.498], [5.818, 0.955, 5.55], [8.47, 9.157, 13.46], [1.825, 1.175, 6.405], [5.1, 6.965, 13.385], [1.164, 7.209, 6.616], [4.845, 2.131, 6.101], [5.746, 4.946, 5.865], [6.512, 4.019, 9.739], [8.295, 1.63, 12.006], [1.703, 10.051, 6.411], [1.613, 1.842, 10.96], [1.372, 8.438, 13.729], [7.022, 7.629, 11.103], [8.1, 6.791, 10.248], [5.318, 7.782, 7.739], [0.31, 5.913, 7.19], [3.46, 8.271, 6.064], [2.281, 0.575, 10.222], [8.858, 8.914, 8.89], [5.643, 9.071, 8.672], [6.235, 0.045, 12.472], [2.117, 8.838, 8.489], [7.311, 4.863, 5.4], [4.976, 3.59, 5.349], [1.847, 2.175, 7.693], [2.095, 8.552, 6.891], [9.418, 7.472, 9.514], [5.036, 3.841, 16.686], [7.396, 0.464, 9.923], [9.296, 1.217, 6.231], [7.878, 8.526, 12.134], [3.168, 3.93, 9.43], [4.357, 10.012, 8.99], [9.771, 6.56, 8.216], [6.156, 8.514, 10.088], [6.4, 3.652, 8.182], [5.002, 7.804, 6.139], [8.697, 2.614, 5.655], [0.126, 7.536, 10.586], [8.28, 0.032, 5.682], [9.89, 0.286, 10.348], [9.644, 10.158, 13.001], [2.072, 5.244, 11.636], [8.792, 0.021, 9.159], [6.879, 1.02, 11.38], [9.269, 7.985, 14.32], [6.719, 10.214, 6.086], [3.318, 1.574, 5.827], [5.481, 2.404, 7.611], [0.549, 1.601, 12.16], [9.677, 0.805, 11.87], [8.514, 4.124, 6.213], [2.904, 8.633, 10.942], [6.064, 8.851, 5.461], [6.035, 3.741, 11.247], [5.352, 5.829, 14.548], [1.253, 4.799, 7.922], [0.31, 7.448, 14.559], [6.386, 2.37, 21.827], [3.591, 9.401, 19.493], [7.851, 2.368, 23.22], [10.19, 9.328, 18.056], [10.224, 4.066, 19.998], [1.133, 5.87, 21.831], [1.134, 9.375, 21.827], [1.136, 2.373, 21.837], [9.109, 9.383, 21.63], [3.898, 7.624, 23.586], [6.903, 2.45, 18.211], [7.806, 3.304, 15.437], [7.558, 9.224, 17.711], [6.704, 4.116, 23.649], [3.861, 9.384, 21.631], [8.719, 2.4, 19.561], [9.79, 2.829, 17.85], [3.896, 4.122, 23.597], [5.274, 7.618, 22.121], [7.856, 5.867, 23.219], [5.33, 0.914, 16.491], [1.459, 7.623, 23.639], [9.112, 2.371, 21.638], [5.268, 0.62, 22.119], [1.092, 4.052, 18.382], [10.302, 7.633, 19.927], [0.355, 7.797, 16.134], [0.018, 0.623, 22.122], [10.226, 0.753, 19.858], [3.836, 5.5, 16.125], [0.989, 7.642, 18.157], [6.709, 7.618, 23.645], [3.574, 5.812, 19.537], [6.164, 0.392, 18.222], [7.856, 9.372, 23.216], [1.167, 0.575, 18.352], [5.076, 0.383, 19.856], [7.771, 7.621, 19.744], [2.606, 5.87, 23.216], [6.383, 9.37, 21.831], [2.604, 2.372, 23.225], [9.143, 4.122, 23.593], [7.41, 5.822, 17.936], [1.452, 0.62, 23.648], [10.383, 5.815, 18.092], [2.388, 0.453, 19.798], [3.27, 7.524, 15.896], [4.922, 6.081, 17.853], [9.143, 0.62, 23.594], [2.496, 7.524, 19.521], [5.152, 4.346, 19.772], [8.958, 5.847, 19.526], [6.7, 0.62, 23.645], [2.374, 5.557, 17.561], [3.894, 0.623, 23.593], [1.455, 4.124, 23.651], [0.021, 7.623, 22.118], [6.238, 7.6, 18.416], [8.877, 9.362, 19.574], [0.02, 4.12, 22.125], [5.037, 7.558, 20.015], [9.11, 5.873, 21.634], [9.148, 7.624, 23.587], [3.863, 5.868, 21.633], [2.605, 9.375, 23.215], [3.861, 2.375, 21.639], [5.268, 4.117, 22.124], [7.61, 9.768, 14.699], [6.385, 5.866, 21.834], [9.489, 2.488, 15.878], [0.284, 3.212, 14.673], [6.96, 4.105, 12.492], [5.754, 2.146, 11.168], [5.006, 9.138, 17.972], [6.269, 4.253, 18.3], [1.513, 4.23, 13.639], [3.202, 8.648, 14.477], [1.716, 7.295, 11.723], [2.359, 4.31, 19.813], [9.758, 0.552, 16.069], [0.66, 6.018, 13.963], [3.982, 2.198, 15.819], [7.766, 0.55, 19.572], [5.175, 8.484, 14.088], [7.728, 4.191, 19.751], [3.533, 10.444, 14.735], [5.184, 2.214, 14.269], [2.188, 9.394, 17.822], [1.894, 2.299, 17.514], [2.985, 4.091, 14.994], [2.678, 2.791, 11.806], [5.697, 0.167, 14.35], [6.336, 3.846, 14.313], [9.092, 9.287, 16.254]]}, "structure_after_r2SCAN": {"cell_angstrom": [10.5, 10.5, 29.0], "elements": "O O O O Si O Si O O O O O Si O O Si Si Si O Si Si O O O Si O Si O O Si O O O Si O O O O O Si Si O O Si O O O O O Si Si O O O O O O Si Si O Si O O O Si Si O O Si O O Si O Hf Hf O O O O O O O O O O O O Hf O O Hf Hf O O O Hf Hf O O Hf O Hf Hf O Hf Hf Hf Hf O O Hf O Hf O O O O O O O O O O Hf O O O O Hf Hf Hf Hf O O O O Hf O Hf O O Hf O O O O Nb Sc Nb Sc O O O Sc O O O O O O O O O Sc Sc Sc", "tags": "0100111100100001010001101111000100100000111011001000101111110001101011012121122222111221122212221112111211211122221211112111212221121222222121111111111111111111111111", "positions_angstrom": [[7.958, 3.794, 7.709], [6.038, 6.689, 11.93], [5.118, 6.359, 5.409], [9.864, 5.05, 6.158], [2.92, 9.616, 9.69], [0.929, 2.876, 9.92], [3.219, 4.144, 10.964], [3.563, 6.927, 13.046], [9.252, 0.925, 7.861], [0.346, 1.408, 5.728], [4.673, 4.463, 11.512], [6.62, 9.999, 7.723], [1.799, 3.466, 8.672], [5.679, 4.941, 7.498], [5.818, 0.955, 5.55], [8.514, 9.074, 13.394], [1.825, 1.175, 6.405], [5.181, 6.825, 13.265], [1.164, 7.209, 6.616], [4.845, 2.131, 6.101], [5.746, 4.946, 5.865], [6.527, 3.964, 9.742], [8.392, 1.666, 11.952], [1.703, 10.051, 6.411], [1.649, 1.819, 10.942], [1.476, 8.338, 13.623], [7.044, 7.571, 11.031], [8.105, 6.748, 10.157], [5.318, 7.782, 7.739], [0.31, 5.913, 7.19], [3.46, 8.271, 6.064], [2.305, 0.556, 10.207], [8.858, 8.914, 8.89], [5.643, 9.071, 8.672], [6.465, -0.031, 12.476], [2.117, 8.838, 8.489], [7.311, 4.863, 5.4], [4.976, 3.59, 5.349], [1.847, 2.175, 7.693], [2.095, 8.552, 6.891], [9.426, 7.472, 9.499], [5.292, 3.652, 16.46], [7.447, 0.471, 9.909], [9.296, 1.217, 6.231], [7.926, 8.367, 12.113], [3.222, 3.864, 9.363], [4.357, 10.012, 8.99], [9.771, 6.56, 8.216], [6.188, 8.536, 10.081], [6.4, 3.652, 8.182], [5.002, 7.804, 6.139], [8.697, 2.614, 5.655], [0.131, 7.536, 10.568], [8.28, 0.032, 5.682], [9.956, 0.275, 10.306], [9.648, 10.111, 12.919], [2.139, 5.207, 11.485], [8.825, 0.016, 9.148], [6.976, 1.006, 11.38], [9.402, 7.903, 14.193], [6.719, 10.214, 6.086], [3.318, 1.574, 5.827], [5.481, 2.404, 7.611], [0.611, 1.557, 12.155], [9.734, 0.782, 11.824], [8.514, 4.124, 6.213], [2.938, 8.604, 10.931], [6.064, 8.851, 5.461], [6.085, 3.681, 11.257], [5.504, 5.704, 14.42], [1.253, 4.799, 7.922], [0.419, 7.298, 14.385], [6.704, 2.089, 21.614], [3.864, 9.153, 19.278], [8.169, 2.087, 23.006], [10.471, 9.071, 17.872], [10.529, 3.791, 19.783], [1.451, 5.59, 21.617], [1.452, 9.094, 21.613], [1.454, 2.093, 21.623], [9.427, 9.103, 21.416], [4.215, 7.343, 23.372], [7.213, 2.192, 17.994], [7.991, 2.958, 15.29], [7.832, 8.997, 17.565], [7.022, 3.835, 23.436], [4.178, 9.104, 21.417], [9.013, 2.126, 19.372], [10.114, 2.512, 17.662], [4.214, 3.841, 23.383], [5.591, 7.338, 21.907], [8.174, 5.586, 23.005], [5.454, 0.742, 16.415], [1.777, 7.342, 23.425], [9.43, 2.09, 21.424], [5.585, 0.34, 21.906], [1.39, 3.798, 18.176], [10.607, 7.351, 19.713], [0.504, 7.524, 15.973], [0.336, 0.343, 21.908], [10.527, 0.478, 19.651], [4.059, 5.348, 15.957], [1.28, 7.364, 17.956], [7.027, 7.338, 23.432], [3.86, 5.558, 19.341], [6.438, 0.143, 18.041], [8.174, 9.091, 23.002], [1.442, 0.32, 18.112], [5.367, 0.117, 19.663], [8.074, 7.345, 19.536], [2.924, 5.59, 23.002], [6.701, 9.089, 21.617], [2.922, 2.091, 23.011], [9.461, 3.842, 23.379], [7.691, 5.55, 17.721], [1.77, 0.34, 23.435], [10.65, 5.532, 17.878], [2.682, 0.219, 19.543], [3.384, 7.324, 15.782], [5.196, 5.847, 17.656], [9.461, 0.339, 23.381], [2.796, 7.284, 19.321], [5.446, 4.085, 19.551], [9.245, 5.577, 19.316], [7.018, 0.34, 23.431], [2.621, 5.36, 17.424], [4.212, 0.343, 23.379], [1.773, 3.844, 23.437], [0.339, 7.343, 21.904], [6.527, 7.347, 18.223], [9.162, 9.108, 19.38], [0.338, 3.839, 21.911], [5.347, 7.284, 19.811], [9.428, 5.592, 21.42], [9.466, 7.344, 23.373], [4.181, 5.588, 21.42], [2.923, 9.094, 23.001], [4.179, 2.095, 21.425], [5.586, 3.836, 21.911], [7.718, 9.615, 14.704], [6.702, 5.586, 21.62], [9.719, 2.224, 15.709], [0.5, 3.119, 14.628], [7.013, 4.047, 12.491], [5.801, 2.084, 11.206], [5.285, 8.88, 17.77], [6.56, 3.991, 18.086], [1.664, 4.12, 13.506], [3.306, 8.501, 14.392], [1.75, 7.217, 11.653], [2.666, 4.029, 19.595], [10.094, 0.304, 15.893], [0.733, 5.91, 13.691], [4.061, 2.027, 15.775], [8.048, 0.3, 19.403], [5.268, 8.34, 13.976], [8.026, 3.924, 19.539], [3.642, 10.286, 14.673], [5.273, 2.031, 14.187], [2.447, 9.142, 17.6], [2.252, 2.052, 17.255], [3.141, 3.975, 14.861], [2.725, 2.77, 11.77], [5.802, 0.039, 14.332], [6.451, 3.632, 14.317], [9.34, 9.062, 16.111]]}, "run_times": ["melt and quench of 2 cells with the learned potential PET-MAD, 64 runs (166 atoms): 2,977 to 4,756 s each on 4 vCPUs (AMD EPYC, Intel Xeon).", "r²SCAN relaxation, 128 runs (166 atoms): 106 to 1,069 s each on 16 vCPUs (AMD EPYC, Intel Xeon).", "HSE06 single point, 4 runs (166 atoms): 467 to 502 s each on 16 vCPUs (AMD EPYC)."]}